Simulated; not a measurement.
{"formula": "Sc2N", "space_group": "R-3m", "property": "plasma frequency and Fermi velocity", "method": {"name": "r²SCAN", "program": "The DFT code and BoltzTraP2 26.3.1", "known_error": "In our tests on 28 metals, its plasma frequencies missed the measured ones by 13% in the median and were mostly too high, most of all in the magnets Fe and FeSn, at 1.7 and 2.6 times the measured."}, "notes": ["BoltzTraP2 interpolated the bands from 515 irreducible k-points. The sums over the Fermi surface are at 300 K, without spin–orbit coupling. The plasma frequency is Drude's, unscreened. All electrons are taken to have one mean free path λ, which isn't calculated. Correlations that make electrons heavier are left out.", "These are the figures of the magnetic order that is given, and can change much with that order."], "structure": {"cell": {"a": 3.22, "c": 16.001}, "sites": [["Sc", "6c", 0, 0, 0.2572], ["N", "3a", 0, 0, 0]], "relaxed_in": "r²SCAN", "starting_structure": "a calculated one, made by putting other elements into a structure from the Materials Project or the Crystallography Open Database and relaxing it with the learned potential PET-OMat"}, "values": {"plasma_frequency_eV": 2.99, "rms_fermi_velocity_1e5_m_per_s": 3.17, "resistivity_times_mean_free_path_1e-16_ohm_m2": 18.1, "lowest_plasma_frequency_eV": 0.99, "highest_plasma_frequency_eV": 3.6, "resistivity_times_mean_free_path_along_best_axis_1e-16_ohm_m2": 12.6, "resistivity_times_mean_free_path_along_worst_axis_1e-16_ohm_m2": 149}, "ground_state": {"method": "r²SCAN", "program": "dft", "energy_above_hull_meV_per_atom": null, "magnetic_order": "antiferromagnetic"}, "notes_on_the_results": {"notes": ["The plasma frequency is 3.60 eV in the ab plane and 0.99 along c, with a root mean square of 2.99. On their own k-mesh, these sums have 0.55 states per eV and atom at the Fermi level.", "The resistivity times λ is 12.6 × 10⁻¹⁶ Ω m² in the ab plane and 149 along c, with a harmonic mean of 18.1.", "The remaining notes are on the crystal's structure and ground state.", "The spin density's absolute value adds up to 0.64 μB per formula unit, and the moments within atomic spheres, without their signs, to 0.23. Before it's relaxed, this state lies 1.5 meV per atom below the one without spin, and 1.4 on a finer k-mesh. DFT often gives a metal weak moments that the real one lacks, so this one's may not be real.", "The energy above the hull has no value, since the competing phases weren't searched for spins that no one atom holds, which could lower them too. The crystal's state without spin lies at least 49 meV per atom above the hull, by our list of measured and predicted phases in the same method, and perhaps much more."]}, "run_times": {"this_property": ["r²SCAN single point with band energies, 5 runs (6 atoms, 2,646 k-points, spin-polarised): from 48 s (bands at 198 k-points) to 93 s (bands at 320 k-points) on 4 vCPUs (Intel Xeon), summing to 6.0 min.", "BoltzTraP2, band interpolation and Boltzmann transport, 3 runs (6 atoms): from 4 s (8 bands, 88 irreducible k-points) to 8 s (8 bands, 515 irreducible k-points) on 4 vCPUs (AMD EPYC), summing to 16 s.", "Together these used 25 vCPU-minutes."]}}